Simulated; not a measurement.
{"formula": "Y2Ge", "space_group": "Cmcm", "property": "optical response and colour of a metal", "method": {"name": "r²SCAN", "program": "dft", "known_error": "In our tests on 21 metals, its reflectance near 633 nm missed the measured one by 4 percentage points in the median, but by 19 to 28 in copper, TiN and AuAl₂, and in an earlier test by 38 in VN."}, "notes": ["The spectrum is that of independent particles, without local fields or spin–orbit coupling. The free electrons' damping isn't calculated, but taken as 0.1 eV. The transitions between bands are smeared by 0.1 eV, and their lifetimes, which would smooth peaks and dips, are left out.", "A reflectance is a flat surface's at normal incidence, and the colour is that of its mirror reflection in daylight. They and ε are means over polarisations. The film is free-standing and has that mean ε, and the sunlight is AM1.5G. The sphere is far smaller than the wavelength, and a value for a range is a mean over photon energy. The dip is the lowest clear local minimum from 390 to 750 nm, and its place is only rough.", "The lowest plasmon is taken as the first energy at which ε₁ rises through zero with an ε₂ under 2, or under 5 if that zero is sharp. The strongest peak of energy loss can lie far higher. Over 8 eV ε₁ often grazes zero, so the plasmon can be many eV wide, and another zero could have counted. Its energy hasn't been tested against measurement."], "caution": "The crystal's structure or ground state is in some doubt; see the notes after the results.", "values": {"unscreened_plasma_energy_of_free_electrons_eV": 1.68, "least_unscreened_plasma_energy_over_polarisations_eV": 1.45, "polarisation_of_plasmon_and_onset": "along a", "lowest_plasmon_eV": 14.27, "interband_onset_eV": null, "reflectance_percent": {"450 nm": 48, "550 nm": 54, "633 nm": 46, "650 nm": 45}, "permittivity_at_633_nm": {"ε1": 8.5, "ε2": 17}, "dip_in_reflectance": {"wavelength_nm": 740, "reflectance_percent": 42}, "interband_ε2": {"0.5 eV": 28, "0.75 eV": 29, "1 eV": 27, "1.25 eV": 25, "1.5 eV": 17, "2 eV": 18, "3 eV": 11, "5 eV": 8.4}, "colour_CIELAB": {"L*": 77, "a*": -7, "b*": 3, "C*": 7}, "sunlight_absorbed_by_an_opaque_piece_percent": 50, "daylight_through_a_10_nm_film_percent": 23, "width_of_hyperbolic_range_eV": 0.0, "absorption_of_a_small_sphere_in_water_um2_per_um3": {"400 to 700 nm": 16, "700 to 1350 nm": 5.9}, "mean_interband_ε2_from_800_to_2500_nm": 26}, "structure": {"cell": {"a": 4.193, "b": 11.775, "c": 6.462}, "sites": [["Y", "4a", 0, 0, 0], ["Y", "4c", 0, 0.2901, 0.25], ["Ge", "4c", 0, 0.6147, 0.25]], "relaxed_in": "r²SCAN", "starting_structure": "a calculated one from the Open Quantum Materials Database"}, "ground_state": {"method": "r²SCAN", "program": "dft", "energy_above_hull_meV_per_atom": 77, "magnetic_order": "none"}, "notes_on_the_results": {"notes": ["The free electrons' plasma energy is 1.68 eV (1.9 along a, 1.7 along b and 1.5 along c). The plasmon is given for light polarised along a, where the crystal conducts best. That polarisation's ε₁ first rises through zero at 0.40 eV, but with an ε₂ of 41 that is too damped to count as a plasmon. The lowest zero that is sharp, or has little loss, is the plasmon at 14.27 eV.", "Up to 8 eV, the mean ε₂ of the transitions between bands has local peaks of 22 at 2.2 eV and 8.8 at 4.9 eV. For light polarised along a, the ε₂ of the transitions between bands is already over 1 at 0.3 eV, the lowest energy that is looked at, so no onset is given. A clear window, in which it stays under 1 just above the plasmon, is looked for only where the plasmon lies under 5 eV.", "At 633 nm, by axis, ε is 9.5 + 12i along a, 9.0 + 21i along b and 7.2 + 20i along c. Depending on the polarisation, it reflects 39% along a, 49% along b and 49% along c, a contrast of 10 points.", "Between 0.5 and 5 eV, a small sphere of it in water absorbs with its most prominent peak at 1.56 eV, where its cross-section for each volume is 9.4 μm² per μm³ and ε is 3.0 + 12i for the polarisation that absorbs most. By 5 eV that cross-section has risen further, to 56. The sphere's plasmon needs ε₁ near −3.5 and a small ε₂.", "From 3.07 eV to 4.11 eV, ε₁ is negative for one polarisation and positive for another, and that is the widest of several such stretches. But to count as hyperbolic it has to be larger in size than ε₂ in both, and no such range is 0.05 eV wide. Within that stretch it comes nearest at 3.80 eV, where ε is 1.9 + 6.9i along a, −1.6 + 7.0i along b and 0.24 + 7.8i along c.", "The remaining notes are on the crystal's structure and ground state.", "The crystal's relaxation began in space group Pnma with 12 atoms in the primitive cell, and ended within 0.03 Å of the higher symmetry of space group Cmcm.", "Started from a learned potential's guess instead, DFT relaxes the crystal into another form, with space group Pnma and 25.98 Å³ per atom, which is 16 meV per atom lower, and which the energy above the hull doesn't count."]}, "run_times": {"this_property": ["r²SCAN single point with independent-particle optics (6 atoms, 384 k-points, 102 bands, k·p interpolation between the k-points): 71 s on 4 vCPUs (AMD EPYC)."]}}